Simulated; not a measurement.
{"formula": "BaAuScS3", "space_group": "P2_1/m", "property": "refractive index and optical absorption", "method": {"name": "r²SCAN by independent particles, moved to HSE06's gap, without excitons, local fields, phonons or spin–orbit coupling", "program": "dft", "known_error": "In our tests on 54 crystals with direct gaps over 1.2 eV, it missed the refractive index measured below the gap by 3% on average, while Abbe numbers were about a quarter too high, and absorption near the edge was often only half the measured."}, "notes": ["The remaining notes are on the crystal's structure and ground state.", "The ground state's two gaps alone don't show whether spin–orbit coupling has inverted the bands."], "caution": "Some of these results are doubtful; see the notes after them.", "structure": {"cell": {"a": 8.078, "b": 3.964, "c": 9.141, "beta": 107.84}, "sites": [["Ba", "2e", 0.2206, 0.25, 0.2515], ["Au", "2e", 0.1189, 0.25, 0.5879], ["Sc", "2e", 0.6764, 0.25, 0.1566], ["S", "2e", 0.1093, 0.25, 0.8617], ["S", "2e", 0.5473, 0.25, 0.863], ["S", "2e", 0.7112, 0.25, 0.4526]], "relaxed_in": "r²SCAN", "starting_structure": "a calculated one from the Open Quantum Materials Database"}, "values": {"refractive_index_at_long_wavelengths": 2.67, "electronic_permittivity": 7.15, "refractive_index_at_589_nm": 2.92, "refractive_index_at_589_nm_by_polarisation": {"at 4° from c": 2.87, "along b": 2.9, "nearly perpendicular to the bc plane": 2.98}, "birefringence_at_long_wavelengths": 0.07, "birefringence_at_589_nm": 0.106, "abbe_number": null, "onset_of_direct_absorption_at_1_per_μm_eV": 0.86, "onset_above_band_gap_eV": 0.04, "onset_of_direct_absorption_at_10_per_μm_eV": 2.78, "direct_absorption_at_589_nm_per_μm": 3.7, "efficiency_of_an_ideal_solar_cell_0.5_μm_thick_by_direct_absorption_percent": 15.2}, "ground_state": {"method": "r²SCAN", "program": "dft", "energy_above_hull_meV_per_atom": 102, "magnetic_order": "none"}, "notes_on_the_results": {"notes": ["Every transition is moved up by 0.57 eV, which makes the least direct gap 0.82 eV, as in HSE06. That is also its band gap.", "The transition across r²SCAN's least direct gap, at Γ, is weak: its Kane energy 2|p|²/m is 0.13 eV, as a mean over polarisations. The first transition at that point whose mean Kane energy is 1 eV or more lies 1.53 eV higher.", "Some polarisation reaches 1 per μm at 0.82 eV, but from 1.03 to 1.74 eV none does, and only at 1.89 eV do they all. The first polarisation lies along b and the last at 7° from c, 90° apart. In between, the strongest absorption falls back to 0.40 per μm, at 1.16 eV.", "Up to 8 eV, the mean ε₂, smoothed by 0.1 eV, has peaks of 0.37 at 0.9 eV, 7.8 at 4.1 eV, 8.1 at 5.3 eV and 7.3 at 6.7 eV.", "Light of 589 nm lies above the direct gap, so the index there is the real part of a complex one, which we haven't tested and which can change fast with the wavelength. The mean index rises by 0.0566 from 656 to 486 nm, for an Abbe number of 33.9, which doesn't count, since the crystal absorbs at or near those wavelengths.", "Sunlight (AM1.5G) offers 53.4 mA/cm² above the band gap of 0.82 eV, of which a film 500 nm thick on a mirror, with no reflection at its front, absorbs 31.8. With only the radiative loss of a perfect absorber with that gap, a film's efficiency would be 15.2%. That is as uncertain as the absorption near the edge.", "The shift exceeds the gap that it corrects, so the strength of the absorption near the edge is uncertain. If p, d or f levels of Au form a band edge, spin–orbit coupling mixes them, which can brighten a weak or forbidden transition, though not one that parity forbids, and can shrink the spread between polarisations.", "A weaker band lies below the main absorption, and the onset at 1 per μm may be either's.", "The onsets share the error of HSE06's gap. In our tests on 27 semiconductors to which it gave under 1 eV, HSE06 missed the measured gap by 0.2 eV on average.", "The remaining notes are on the crystal's structure and ground state.", "In r²SCAN, a gap as narrow as this crystal's is often half the real one, or less."]}, "run_times": {"this_property": ["HSE06 single point with band energies, 2 runs (12 atoms, 70 k-points): 27 s (bands at 4 k-points) and 31 s (bands at 7 k-points) on 16 vCPUs (AMD EPYC).", "r²SCAN single point with independent-particle optics (12 atoms, 120 k-points, 130 bands, k·p interpolation between the k-points): 96 s on 4 vCPUs (AMD EPYC).", "r²SCAN single point with independent-particle optics (12 atoms, 120 k-points, 1 k-point for the optics, 36 empty bands): 40 s on 4 vCPUs (AMD EPYC).", "Together these used 25 vCPU-minutes."]}}